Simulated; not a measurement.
{"formula": "Sc2ZrZn3", "space_group": "P-3m1", "property": "magnetic ground state among collinear orders", "method": {"name": "r²SCAN", "program": "dft", "known_error": "On metals with no moment on V to Ni or in an f shell in our tests, it told rightly whether a magnet has a net moment or is an antiferromagnet in 4 of 7, gave moments to 7 of 18 that have no magnetic order, and made weak magnets' moments several times too large. Its competing phases and elements may have used any of our builds. Put on one zero, their energies agreed within 0.13 meV per atom in nine of ten, but about one magnetic run in fifty ended in another state."}, "notes": ["The moments are spins alone, and a site's is that within a sphere whose radius is about 0.4 of its atom's shortest bond."], "caution": "Some of these results are doubtful; see the notes after them.", "structure": {"cell": {"a": 4.701, "c": 5.779}, "sites": [["Sc", "2d", "1/3", "2/3", 0.334], ["Zr", "1a", 0, 0, 0], ["Zn", "1b", 0, 0, 0.5], ["Zn", "2d", "1/3", "2/3", 0.8316]], "relaxed_in": "r²SCAN", "starting_structure": "a calculated one from the Alexandria database"}, "values": {"magnetic_order": "antiferromagnetic", "kind_of_order_is_decided_in_this_method": true, "net_moment_μB_per_formula_unit": 0.0, "site_moments_μB": {"Sc": [0.07, -0.07], "Zr": [0.31, -0.31]}, "list_of_orders": [{"order": "the ground state's order (spins opposed in 2/3 of the Zr–Zr pairs at 4.70 Å)", "energy_meV_per_magnetic_atom": -9.1}, {"order": "no moments", "energy_meV_per_magnetic_atom": 0}]}, "ground_state": {"method": "r²SCAN", "program": "dft", "energy_above_hull_meV_per_atom": 17}, "notes_on_the_results": {"notes": ["By their coarse meshes of k-points, the list's energies can be several meV off.", "Another structure of this formula, one from Alexandria in space group P4/mmm, lies 10 meV per atom below the crystal.", "Spins are opposed in 2/3 of the Zr–Zr pairs at 4.70 Å and in all at 5.78 Å. The spins form alternating (011) layers, 3.3 Å apart. DFT often gives a metal weak moments that the real one lacks, so this one's may not be real.", "This is the lowest state found from eight collinear starts. The list's distances and energies, per Zr, are from rougher runs with fewer k-points, on the structure relaxed from parallel spins. With the two compared states relaxed and with the full k-points, this state lies 10.8 meV per Zr below the state without moments.", "In its magnetic order, a distortion strains the crystal by up to 0.4%, which is averaged out in the structure that is given."]}}